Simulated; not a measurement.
{"formula": "Ra2PuSnO6", "space_group": "Fm-3m", "property": "magnetic ordering temperature, exchange couplings and magnons", "method": {"name": "r²SCAN+U (U = 1 eV on Pu) fit to collinear orders' energies, with a classical Monte Carlo", "program": "The DFT code and UppASD 6.0.2", "known_error": "Our tests had too few crystals with such spins to give its error."}, "notes": ["The couplings are from the energies of collinear orders, with the relaxed crystal held. 10 runs were made, in cells of up to 40 atoms. The k-meshes have 16 to 36 points. The order's distortion, which is averaged out of the structure, is left out of these runs too. It lowers the calculated order, so the model can understate that order's stability and its ordering temperature.", "The Curie–Weiss temperature is much rougher than an ordering temperature, and can have the wrong sign where couplings compete.", "With the same couplings, quantum spins S would have mean-field and Curie–Weiss temperatures (S + 1)/S times as large as these classical ones.", "With a U the couplings and magnons may still be too strong. Classical spins order too low, which can hide that in the temperature.", "The remaining notes are on the crystal's structure and ground state.", "Nearly all the compounds of Ra from which the hull is built are copies of like elements' compounds, so a missing competing phase is likelier than usual.", "With spin–orbit coupling a gap in r²SCAN+U is usually too narrow, so it needn't be nearer the real one than the gap without.", "r²SCAN+U can choose the wrong magnetic order, or give one to a crystal that really has none."], "caution": "Some of these results are doubtful; see the notes after them.", "values": {"curie_temperature_K": null}, "structure": {"cell": {"a": 8.626}, "sites": [["Ra", "8c", 0.25, 0.25, 0.25], ["Pu", "4a", 0, 0, 0], ["Sn", "4b", 0.5, 0.5, 0.5], ["O", "24e", 0.2583, 0, 0]], "relaxed_in": "r²SCAN+U (U = 1 eV on Pu)", "starting_structure": "a guess, made by putting other elements into another crystal's structure, with its cell estimated from like compounds, by learned potentials and a fit to DFT's volumes"}, "ground_state": {"method": "r²SCAN+U", "program": "dft", "energy_above_hull_meV_per_atom": 0, "magnetic_order": "ferromagnetic"}, "notes_on_the_results": {"notes": ["Because of the f moments of Pu, none of the figures below is given as a value.", "They are fitted to E = −Σ J e·e over pairs of unit vectors, so a positive J favours parallel spins. There are 2 couplings, out to 8.6 Å, which take in those of longer bonds. The fit misses the energies by 0.09 meV per spin, where those energies span 1.9 meV per spin. So large a misfit could hide weak couplings that matter, so the results are rough. The spins are Pu 4.0 μB, by the orders' net moments. Spin–orbit coupling is left out, and the functional describes the f moments of Pu badly, so what follows may be far from the truth.", "The chief couplings in meV, each with the first atom's number of such neighbours: Pu–Pu +0.23 (12 at 6.10 Å), −0.11 (6 at 8.63 Å).", "All of one atom's couplings add up to: Pu +2.13 meV.", "In the model this order is stable against every small turn, so no spiral, canting or other order lies lower.", "In a classical Monte Carlo (UppASD) it orders at 5.9 K, against 8.2 K in mean field. The Curie–Weiss temperature is +8.2 K for these classical spins.", "Magnons, by UppASD's linear spin-wave theory without anisotropy: their band is 1.9 meV wide, and the stiffness D of ħω = Dq² is 4.6 meV Å². That is an exchange stiffness A of 0.05 pJ/m.", "The remaining notes are on the crystal's structure and ground state.", "The ground state's moments on plutonium are the spins alone, without the orbital moments that spin–orbit coupling brings. The real moments on plutonium, and their order, may be quite different, or they may vanish.", "An order of the f orbitals strains the crystal by up to 0.3% and shifts atoms by up to 0.01 Å, which is averaged out in the structure that is given."]}, "run_times": {"this_property": ["r²SCAN+U single point, 6 runs (spin-polarised): from 55 s (20 atoms, 32 k-points) to 4.4 min (40 atoms, 16 k-points) on 4 vCPUs (Intel Xeon), summing to 13 min.", "r²SCAN+U single point, 4 runs (40 atoms, 16 k-points, spin-polarised): 35 s to 2.4 min each on 16 vCPUs, summing to 5.8 min.", "UppASD, classical Heisenberg Monte Carlo temperature scan with the model's ground state and spin waves (1 spin and 9 couplings per cell, supercells of some thousands of spins): 16 s on 16 vCPUs (Intel Xeon).", "Together these used 2.5 vCPU-hours."]}}